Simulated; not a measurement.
{"material": "P2₁3 CoSi(111) on Pm-3m ScPt(111)", "family": "joints between two conductors", "design": {"substrate": "ScPt", "film": "CoSi", "fit": 1}, "method": "One abrupt interface between two stoichiometric slabs in vacuum, at 0 K, with the film strained to the substrate. Indices are on the axes of each space group's standard setting. Each crystal was relaxed beforehand in r²SCAN+rVV10 in VASP. The learned potential PET-MAD ranked its faces and endings, and with D3 chose the arrangement, and but for magnetic metals and some other magnets set the film's thinning and inner displacements and each slab's far face, which DFT holds as they are. r²SCAN+rVV10 in our DFT code (PAW, 480 eV, dipole correction) relaxed up to 6 Å on each side of the interface, and the same atoms of each slab alone, for up to three pairs of endings. The values are those of the pair with the highest work of separation less the cost of its two cuts, which is the potential's less what the bare slabs gain in DFT.", "check_against_measurements": {"summary": "The works were compared with published values for 30 pairs. The 6 pairs of solid elements, whose values rest on estimated surface energies, were 0.27 J/m² off (root mean square), but the 24 of a metal on a carbide, nitride or boride, mostly measured as liquid drops and then raised by 28% (the median by which the solid metals' calculated surface energies exceed their liquids' measured surface tensions), were 1.3 J/m² too high on average, and their differences hardly beat predicting none (1.15 against 1.26 J/m²). The work functions of 41 faces, nearly all of elements, were 0.31 eV off, and 0.11 eV too low on average. Works between other compounds, and the distance, are unchecked. About a fifth of the library was added after this comparison: most of its magnets, ordered alloys and semimetals, every crystal of over 24 atoms, and those with Pr, Nd or a noble gas.", "properties": {"work of separation": {"bar": "missed, with an error in a change of 1.18 J/m², against a bar of 0.45 and 1.44 for predicting no change", "least_change_taken_as_resolved": "1.45 J/m²"}, "contact potential": {"bar": "missed, with an error in a change of 0.41 eV, against a bar of 0.30 and 0.82 for predicting no change", "least_change_taken_as_resolved": "0.45 eV"}}}, "warnings": ["Nothing tests how far the two crystals would react in time, or whether this interface could be grown. Other faces, endings or oxygen contents can give very different values."], "caution": "Some of these results are doubtful; see the notes after them.", "substrate": {"formula": "ScPt", "space_group": "Pm-3m", "lattice_lengths_A": [3.282, 3.282, 3.282], "face": "(111)", "cells_in_the_ending": 1, "outer_planes_before_relaxing": "Pt, Sc at 0.9 Å, Pt at 1.9 Å, Sc at 2.8 Å", "on_the_relaxed_bare_face": "each element's outermost atom lies at a depth of 0.0 Å for Pt and 0.5 Å for Sc", "bare_work_function_eV": 4.36}, "film": {"formula": "CoSi", "space_group": "P2_13", "lattice_lengths_A": [4.376, 4.376, 4.376], "face": "(111)", "cells_in_the_ending": 1, "outer_planes_before_relaxing": "Si, Co₃ at 0.8 Å, Si₃ at 1.6 Å, CoSi at 2.4 Å", "on_the_relaxed_bare_face": "each element's outermost atom lies at a depth of 0.0 Å for Si and 0.9 Å for Co", "note": "The lattice lengths are the unstrained crystal's, and the bare levels the strained film's.", "bare_work_function_eV": 5.13}, "fit": "4 cells of CoSi(111) on 7 of ScPt(111), with [1-10] along [2-31], in 130.6 Å² and 258 atoms; the film is strained by −0.8% and −0.8% in the plane and +0.7% along its normal", "values": {"work_of_separation_J_per_m2": 3.35, "shortest_distance_across_A": 2.39, "contact_potential_eV": 0.78}, "standard_errors": {}, "definitions": {"work_of_separation_J_per_m2": "The energy to part the interface into two relaxed slabs, with the film still strained.", "shortest_distance_across_A": "The shortest distance between an atom of the substrate and one of the film.", "contact_potential_eV": "The film's work function less the substrate's, on the bare faces that join."}, "search": ["the learned potential PET-MAD, with D3's dispersion, relaxed 128 placings of 4 pairs of endings, and has a work of separation of 3.63 J/m² for this one", "ScPt ends, before relaxing and in one cell of its face, in Pt, Sc at 0.9 Å, Pt at 1.9 Å, Sc at 2.8 Å", "CoSi ends, before relaxing and in one cell of its face, in Si, Co₃ at 0.8 Å, Si₃ at 1.6 Å, CoSi at 2.4 Å", "CoSi is chiral, and the search may have laid it in either hand"], "other_endings": ["in the same DFT with ScPt ending in Sc, Pt at 0.9 Å, Sc at 1.9 Å, Pt at 2.8 Å, which ranks 0.26 J/m² behind: contact potential +2.36 eV and work of separation 3.08 J/m², with a bare work function of 2.77 eV for ScPt and Co–Sc nearest across (its joined cell's furthest atom, of Sc, moved 0.94 Å)", "in the same DFT with CoSi ending in Co₃, Si₃ at 0.8 Å, CoSi at 1.6 Å, Co₃ at 2.5 Å, which ranks 0.45 J/m² behind: contact potential +0.59 eV and work of separation 3.04 J/m², with a bare work function of 4.95 eV for CoSi and Si–Pt nearest across (its joined cell's furthest atom, of Pt, moved 0.91 Å)"], "bonding": "shortest distance across 2.39 Å (Si–Pt, the film's atom first); contacts within 1.17 times their covalent radii and 0.7 Å of both atoms' shortest: Si–Pt 14.5 per nm² at 2.39–2.70 Å, Si–Sc 9.2 per nm² at 2.50–3.10 Å, Co–Sc 13.0 per nm² at 2.50–3.21 Å, Co–Pt 13.8 per nm² at 2.65–3.05 Å", "structure": {"cell_A": [[-2.321, 12.059, 0.0], [-9.283, -8.039, 0.0], [0.0, 0.0, 38.4]], "symbols": "Sc Pt Sc Pt Sc Pt Sc Pt Sc Pt Sc Pt Sc Pt Sc Pt Sc Pt Sc Pt Sc Pt Sc Pt Sc Pt Sc Pt Sc Pt Sc Pt Sc Pt Sc Pt Sc Pt Sc Pt Sc Pt Sc Pt Sc Pt Sc Pt Sc Pt Sc Pt Sc Pt Sc Pt Sc Pt Sc Pt Sc Pt Sc Pt Sc Pt Sc Pt Sc Pt Sc Pt Sc Pt Sc Pt Sc Pt Sc Pt Sc Pt Sc Pt Sc Pt Sc Pt Sc Pt Sc Pt Sc Pt Sc Pt Sc Pt Co Si Si Si Co Co Co Si Co Si Si Si Co Co Co Si Co Si Si Si Co Co Co Si Co Si Si Si Co Co Co Si Co Si Si Si Co Co Co Si Co Si Si Si Co Co Co Si Co Si Si Si Co Co Co Si Co Si Si Si Co Co Co Si Co Si Si Si Co Co Co Si Co Si Si Si Co Co Co Si Co Si Si Si Co Co Co Si Co Si Si Si Co Co Co Si Co Si Si Si Co Co Co Si Co Si Si Si Co Co Co Si Co Si Si Si Co Co Co Si Co Si Si Si Co Co Co Si Co Si Si Si Co Co Co Si Co Si Si Si Co Co Co Si Co Si Si Si Co Co Co Si Co Si Si Si Co Co Co Si", "substrate_atoms": 98, "positions_from_the_learned_potential_A": [[-6.96, -1.34, 6.62], [-4.64, -2.68, 7.53], [-6.96, -4.02, 8.37], [-6.96, -1.34, 9.3], [-4.64, -2.68, 10.29], [-6.96, -4.02, 11.17], [-6.96, -1.34, 12.14], [-4.64, -2.68, 13.08], [-6.95, -3.9, 14.18], [-6.89, -1.17, 15.01], [-4.57, -2.44, 16.17], [-6.99, -3.33, 17.0], [-6.62, -0.6, 18.14], [-4.39, -2.83, 19.0], [-9.28, 2.68, 6.62], [-6.96, 1.34, 7.53], [-9.28, -0.0, 8.37], [-9.28, 2.68, 9.3], [-6.96, 1.34, 10.29], [-9.28, -0.0, 11.17], [-9.28, 2.68, 12.14], [-6.96, 1.34, 13.08], [-9.25, -0.03, 13.96], [-9.32, 2.72, 14.73], [-6.81, 1.62, 15.86], [-8.94, 0.1, 16.57], [-9.37, 2.69, 17.29], [-6.94, 2.31, 18.59], [-4.64, 2.68, 6.62], [-2.32, 1.34, 7.53], [-4.64, -0.0, 8.37], [-4.64, 2.68, 9.3], [-2.32, 1.34, 10.29], [-4.64, -0.0, 11.17], [-4.64, 2.68, 12.14], [-2.32, 1.34, 13.08], [-4.58, -0.01, 13.99], [-4.52, 2.71, 14.83], [-2.18, 1.26, 15.99], [-4.61, 0.41, 16.63], [-3.95, 2.69, 18.35], [-1.58, 0.5, 18.64], [-6.96, 6.7, 6.62], [-4.64, 5.36, 7.53], [-6.96, 4.02, 8.37], [-6.96, 6.7, 9.3], [-4.64, 5.36, 10.29], [-6.96, 4.02, 11.17], [-6.96, 6.7, 12.14], [-4.64, 5.36, 13.08], [-6.98, 4.13, 13.99], [-7.15, 6.71, 15.05], [-4.79, 5.26, 16.09], [-7.29, 4.3, 16.65], [-7.92, 6.65, 18.22], [-5.62, 4.94, 18.68], [-9.28, -5.36, 6.62], [-9.28, 5.36, 7.53], [-11.6, 4.02, 8.37], [-9.28, -5.36, 9.3], [-9.28, 5.36, 10.29], [-11.6, 4.02, 11.17], [-9.28, -5.36, 12.14], [-9.28, 5.36, 13.08], [-0.04, -0.02, 13.94], [-9.37, -5.26, 14.81], [-9.65, 5.54, 15.96], [-2.44, 11.67, 16.55], [-9.73, -5.0, 18.27], [-10.26, 4.82, 18.61], [-2.32, 6.7, 6.62], [-9.28, -2.68, 7.53], [-2.32, 4.02, 8.37], [-2.32, 6.7, 9.3], [-9.28, -2.68, 10.29], [-2.32, 4.02, 11.17], [-2.32, 6.7, 12.14], [-9.28, -2.68, 13.08], [-2.34, 4.02, 13.89], [-2.52, 6.51, 14.89], [-9.36, -2.56, 15.95], [-2.33, 3.98, 16.5], [-2.49, 6.05, 18.32], [-9.07, -1.73, 18.56], [-2.32, -1.34, 6.62], [-2.32, 9.38, 7.53], [-4.64, 8.04, 8.37], [-2.32, -1.34, 9.3], [-2.32, 9.38, 10.29], [-4.64, 8.04, 11.17], [-2.32, -1.34, 12.14], [-2.32, 9.38, 13.08], [-4.74, 7.98, 14.0], [-2.23, -1.48, 14.92], [-2.3, 8.96, 15.9], [-4.86, 7.96, 16.67], [-3.81, 9.83, 18.29], [-10.55, 0.69, 18.66], [-7.98, 5.89, 31.78], [-8.07, -1.88, 31.28], [-9.32, -4.37, 31.28], [-6.54, -4.22, 31.27], [-6.63, 7.72, 30.45], [-7.91, -5.92, 30.45], [-7.07, 3.81, 30.45], [-7.98, 5.89, 29.65], [-7.98, -3.49, 29.39], [-9.22, -5.3, 28.73], [-5.8, -3.66, 28.73], [-8.92, -1.52, 28.73], [-7.83, 4.36, 27.93], [-6.73, 6.78, 27.93], [-7.06, -5.54, 27.93], [-7.98, -3.49, 27.14], [-9.14, -6.84, 26.88], [-5.73, -4.62, 26.19], [-9.28, 5.05, 26.19], [-6.6, 5.18, 26.19], [-7.84, -5.03, 25.42], [-6.72, -2.6, 25.42], [-9.38, -2.85, 25.42], [-9.14, -6.84, 24.6], [-7.97, 5.89, 24.36], [-8.04, -1.94, 23.64], [-9.29, -4.32, 23.64], [-6.6, -4.21, 23.65], [-6.66, 7.72, 22.92], [-7.89, -5.94, 22.91], [-7.05, 3.83, 22.88], [-8.0, 5.88, 22.08], [-7.97, -3.48, 21.87], [-9.22, -5.25, 21.1], [-5.8, -3.67, 21.1], [-8.91, -1.55, 21.07], [-7.86, 4.37, 20.37], [-6.72, 6.82, 20.47], [-7.1, -5.48, 20.43], [-7.64, -3.48, 19.39], [-6.82, -0.14, 31.78], [-9.23, 4.15, 31.28], [-10.48, 1.66, 31.28], [-7.7, 1.81, 31.27], [-5.47, 1.69, 30.45], [-9.07, 0.11, 30.45], [-5.91, -2.22, 30.45], [-6.82, -0.14, 29.65], [-9.14, 2.54, 29.39], [-10.38, 0.73, 28.73], [-6.96, 2.37, 28.73], [-10.08, 4.51, 28.73], [-6.67, -1.67, 27.93], [-5.57, 0.75, 27.93], [-8.22, 0.49, 27.93], [-9.14, 2.54, 27.14], [-10.3, -0.81, 26.88], [-6.89, 1.4, 26.19], [-8.12, -0.98, 26.19], [-5.44, -0.85, 26.19], [-9.0, 1.0, 25.42], [-7.88, 3.43, 25.42], [-10.54, 3.18, 25.42], [-10.3, -0.81, 24.6], [-6.82, -0.14, 24.36], [-9.21, 4.1, 23.66], [-10.45, 1.7, 23.66], [-7.75, 1.82, 23.66], [-5.51, 1.68, 22.89], [-9.06, 0.08, 22.88], [-5.89, -2.2, 22.91], [-6.82, -0.12, 22.06], [-9.14, 2.54, 21.95], [-10.4, 0.73, 21.11], [-6.94, 2.36, 21.09], [-10.09, 4.52, 21.1], [-6.65, -1.69, 20.45], [-5.5, 0.73, 20.35], [-8.2, 0.49, 20.37], [-9.14, 2.53, 19.78], [-3.34, 9.91, 31.78], [-3.43, 2.14, 31.28], [-4.68, -0.35, 31.28], [-1.9, -0.2, 31.27], [-11.27, 3.7, 30.45], [-3.27, -1.9, 30.45], [-2.43, 7.83, 30.45], [-3.34, 9.91, 29.65], [-3.34, 0.53, 29.39], [-4.57, -1.28, 28.73], [-1.15, 0.36, 28.73], [-4.28, 2.5, 28.73], [-3.19, 8.38, 27.93], [-2.09, 10.8, 27.93], [-2.42, -1.52, 27.93], [-3.34, 0.53, 27.14], [-4.5, -2.82, 26.88], [-1.09, -0.6, 26.19], [-4.64, 9.07, 26.19], [-1.96, 9.2, 26.19], [-3.19, -1.01, 25.42], [-2.08, 1.42, 25.42], [-4.74, 1.17, 25.42], [-4.5, -2.82, 24.61], [-3.34, 9.91, 24.36], [-3.4, 2.08, 23.64], [-4.64, -0.3, 23.65], [-1.96, -0.18, 23.64], [-11.31, 3.7, 22.88], [-3.26, -1.92, 22.92], [-2.42, 7.86, 22.89], [-3.33, 9.9, 22.07], [-3.34, 0.54, 21.89], [-4.58, -1.22, 21.13], [-1.2, 0.38, 21.07], [-4.23, 2.46, 21.11], [-3.25, 8.28, 20.4], [-2.1, 10.79, 20.37], [-2.45, -1.49, 20.47], [-3.86, -0.31, 18.88], [-2.18, 3.88, 31.78], [-4.59, 8.17, 31.28], [-5.84, 5.68, 31.28], [-3.06, 5.83, 31.27], [-10.11, -2.33, 30.45], [-4.43, 4.13, 30.45], [-1.27, 1.8, 30.45], [-2.18, 3.88, 29.65], [-4.5, 6.56, 29.39], [-5.74, 4.75, 28.73], [-2.31, 6.39, 28.73], [-5.44, 8.53, 28.73], [-2.03, 2.35, 27.93], [-0.93, 4.77, 27.93], [-3.58, 4.51, 27.93], [-4.5, 6.56, 27.14], [-5.66, 3.21, 26.88], [-2.25, 5.42, 26.19], [-3.48, 3.04, 26.19], [-0.8, 3.17, 26.19], [-4.35, 5.02, 25.42], [-3.24, 7.45, 25.42], [-5.9, 7.2, 25.42], [-5.66, 3.21, 24.6], [-2.18, 3.88, 24.37], [-4.57, 8.11, 23.66], [-5.81, 5.72, 23.64], [-3.13, 5.84, 23.65], [-10.14, -2.33, 22.9], [-4.42, 4.1, 22.91], [-1.25, 1.82, 22.91], [-2.17, 3.89, 22.09], [-4.5, 6.55, 21.89], [-5.71, 4.79, 21.1], [-2.38, 6.34, 21.11], [-5.4, 8.52, 21.15], [-2.0, 2.39, 20.45], [-0.93, 4.77, 20.41], [-3.57, 4.48, 20.43], [-4.97, 7.25, 19.01]], "relaxed_positions_A": [[-6.96, -1.34, 6.62], [-4.64, -2.68, 7.53], [-6.96, -4.02, 8.37], [-6.96, -1.34, 9.3], [-4.64, -2.68, 10.29], [-6.96, -4.02, 11.17], [-6.96, -1.34, 12.14], [-4.64, -2.68, 13.08], [-6.95, -3.91, 14.16], [-6.87, -1.19, 14.99], [-4.54, -2.42, 16.15], [-6.9, -3.36, 16.97], [-6.61, -0.66, 18.19], [-4.43, -2.81, 19.03], [-9.28, 2.68, 6.62], [-6.96, 1.34, 7.53], [-9.28, -0.0, 8.37], [-9.28, 2.68, 9.3], [-6.96, 1.34, 10.29], [-9.28, -0.0, 11.17], [-9.28, 2.68, 12.14], [-6.96, 1.34, 13.08], [-9.25, -0.04, 13.98], [-9.32, 2.68, 14.76], [-6.85, 1.6, 15.86], [-8.93, 0.06, 16.62], [-9.38, 2.69, 17.34], [-6.91, 2.26, 18.61], [-4.64, 2.68, 6.62], [-2.32, 1.34, 7.53], [-4.64, -0.0, 8.37], [-4.64, 2.68, 9.3], [-2.32, 1.34, 10.29], [-4.64, -0.0, 11.17], [-4.64, 2.68, 12.14], [-2.32, 1.34, 13.08], [-4.58, 0.01, 14.03], [-4.57, 2.75, 14.84], [-2.2, 1.26, 16.02], [-4.63, 0.51, 16.72], [-3.94, 2.71, 18.4], [-1.62, 0.51, 18.67], [-6.96, 6.7, 6.62], [-4.64, 5.36, 7.53], [-6.96, 4.02, 8.37], [-6.96, 6.7, 9.3], [-4.64, 5.36, 10.29], [-6.96, 4.02, 11.17], [-6.96, 6.7, 12.14], [-4.64, 5.36, 13.08], [-6.99, 4.14, 14.02], [-7.15, 6.74, 15.1], [-4.78, 5.27, 16.1], [-7.28, 4.28, 16.7], [-7.88, 6.63, 18.24], [-5.58, 4.93, 18.72], [-9.28, -5.36, 6.62], [-9.28, 5.36, 7.53], [-11.6, 4.02, 8.37], [-9.28, -5.36, 9.3], [-9.28, 5.36, 10.29], [-11.6, 4.02, 11.17], [-9.28, -5.36, 12.14], [-9.28, 5.36, 13.08], [-0.04, -0.03, 13.97], [-9.37, -5.3, 14.82], [-9.63, 5.53, 15.98], [-2.46, 11.66, 16.6], [-9.71, -5.01, 18.29], [-10.27, 4.86, 18.62], [-2.32, 6.7, 6.62], [-9.28, -2.68, 7.53], [-2.32, 4.02, 8.37], [-2.32, 6.7, 9.3], [-9.28, -2.68, 10.29], [-2.32, 4.02, 11.17], [-2.32, 6.7, 12.14], [-9.28, -2.68, 13.08], [-2.33, 4.01, 13.92], [-2.48, 6.53, 14.89], [-9.34, -2.6, 15.97], [-2.33, 4.0, 16.52], [-2.48, 6.09, 18.35], [-9.05, -1.85, 18.58], [-2.32, -1.34, 6.62], [-2.32, 9.38, 7.53], [-4.64, 8.04, 8.37], [-2.32, -1.34, 9.3], [-2.32, 9.38, 10.29], [-4.64, 8.04, 11.17], [-2.32, -1.34, 12.14], [-2.32, 9.38, 13.08], [-4.73, 7.98, 14.01], [-2.24, -1.49, 14.91], [-2.3, 8.97, 15.9], [-4.86, 7.96, 16.71], [-3.8, 9.81, 18.34], [-10.53, 0.64, 18.71], [-7.97, 5.89, 31.86], [-8.06, -1.88, 31.36], [-9.32, -4.37, 31.36], [-6.54, -4.22, 31.35], [-6.62, 7.71, 30.53], [-7.9, -5.92, 30.53], [-7.06, 3.81, 30.53], [-7.97, 5.89, 29.73], [-7.97, -3.49, 29.47], [-9.21, -5.3, 28.81], [-5.79, -3.66, 28.81], [-8.92, -1.52, 28.81], [-7.82, 4.36, 28.01], [-6.72, 6.78, 28.01], [-7.05, -5.54, 28.01], [-7.97, -3.49, 27.22], [-9.13, -6.84, 26.96], [-5.72, -4.63, 26.27], [-9.27, 5.05, 26.27], [-6.6, 5.17, 26.27], [-7.83, -5.03, 25.5], [-6.71, -2.6, 25.5], [-9.37, -2.85, 25.5], [-9.13, -6.85, 24.66], [-7.97, 5.88, 24.43], [-8.03, -1.94, 23.71], [-9.28, -4.33, 23.72], [-6.59, -4.22, 23.72], [-6.64, 7.72, 22.97], [-7.89, -5.95, 22.94], [-7.04, 3.83, 22.92], [-7.99, 5.87, 22.13], [-7.98, -3.5, 21.91], [-9.21, -5.24, 21.14], [-5.8, -3.68, 21.17], [-8.89, -1.57, 21.11], [-7.82, 4.37, 20.38], [-6.71, 6.83, 20.51], [-7.09, -5.49, 20.45], [-7.49, -3.49, 19.34], [-6.81, -0.14, 31.86], [-9.22, 4.15, 31.36], [-10.48, 1.66, 31.36], [-7.7, 1.81, 31.35], [-5.46, 1.68, 30.53], [-9.07, 0.11, 30.53], [-5.9, -2.22, 30.53], [-6.81, -0.14, 29.73], [-9.13, 2.54, 29.47], [-10.37, 0.73, 28.81], [-6.95, 2.37, 28.81], [-10.08, 4.51, 28.81], [-6.66, -1.67, 28.01], [-5.56, 0.75, 28.01], [-8.21, 0.49, 28.01], [-9.13, 2.54, 27.22], [-10.29, -0.81, 26.96], [-6.88, 1.4, 26.27], [-8.11, -0.98, 26.27], [-5.44, -0.85, 26.27], [-8.99, 1.0, 25.5], [-7.87, 3.43, 25.5], [-10.53, 3.18, 25.5], [-10.28, -0.81, 24.66], [-6.81, -0.14, 24.43], [-9.21, 4.09, 23.74], [-10.44, 1.7, 23.73], [-7.75, 1.82, 23.73], [-5.5, 1.68, 22.93], [-9.04, 0.08, 22.92], [-5.89, -2.21, 22.96], [-6.81, -0.13, 22.12], [-9.12, 2.54, 22.01], [-10.38, 0.74, 21.16], [-6.95, 2.35, 21.13], [-10.06, 4.5, 21.12], [-6.62, -1.71, 20.5], [-5.49, 0.72, 20.38], [-8.17, 0.46, 20.4], [-9.1, 2.5, 19.82], [-3.33, 9.91, 31.86], [-3.42, 2.14, 31.36], [-4.67, -0.35, 31.36], [-1.89, -0.2, 31.35], [-11.26, 3.69, 30.53], [-3.26, -1.9, 30.53], [-2.42, 7.83, 30.53], [-3.33, 9.91, 29.73], [-3.33, 0.53, 29.47], [-4.57, -1.28, 28.81], [-1.15, 0.36, 28.81], [-4.27, 2.5, 28.81], [-3.18, 8.38, 28.01], [-2.08, 10.8, 28.01], [-2.41, -1.52, 28.01], [-3.33, 0.53, 27.22], [-4.49, -2.82, 26.96], [-1.08, -0.61, 26.27], [-4.63, 9.07, 26.27], [-1.95, 9.19, 26.27], [-3.19, -1.01, 25.5], [-2.07, 1.42, 25.5], [-4.73, 1.17, 25.5], [-4.49, -2.82, 24.68], [-3.32, 9.91, 24.43], [-3.4, 2.08, 23.72], [-4.64, -0.3, 23.73], [-1.94, -0.19, 23.72], [-11.3, 3.69, 22.91], [-3.25, -1.91, 22.96], [-2.41, 7.86, 22.94], [-3.31, 9.9, 22.12], [-3.33, 0.54, 21.93], [-4.57, -1.22, 21.19], [-1.21, 0.37, 21.11], [-4.23, 2.45, 21.16], [-3.24, 8.28, 20.44], [-2.09, 10.79, 20.39], [-2.46, -1.5, 20.51], [-3.85, -0.34, 18.89], [-2.17, 3.88, 31.86], [-4.58, 8.16, 31.36], [-5.83, 5.68, 31.36], [-3.06, 5.83, 31.35], [-10.1, -2.34, 30.53], [-4.42, 4.13, 30.53], [-1.26, 1.8, 30.53], [-2.17, 3.88, 29.73], [-4.49, 6.56, 29.47], [-5.73, 4.75, 28.81], [-2.31, 6.39, 28.81], [-5.44, 8.53, 28.81], [-2.02, 2.35, 28.01], [-0.92, 4.77, 28.01], [-3.57, 4.51, 28.01], [-4.49, 6.56, 27.22], [-5.65, 3.21, 26.96], [-2.24, 5.42, 26.27], [-3.47, 3.04, 26.27], [-0.79, 3.16, 26.27], [-4.35, 5.02, 25.5], [-3.23, 7.45, 25.5], [-5.89, 7.2, 25.5], [-5.66, 3.2, 24.67], [-2.17, 3.88, 24.45], [-4.55, 8.11, 23.73], [-5.81, 5.72, 23.72], [-3.11, 5.84, 23.72], [-10.12, -2.34, 22.95], [-4.42, 4.11, 22.96], [-1.25, 1.81, 22.96], [-2.17, 3.88, 22.16], [-4.49, 6.55, 21.94], [-5.71, 4.8, 21.15], [-2.38, 6.34, 21.17], [-5.39, 8.52, 21.19], [-2.0, 2.39, 20.5], [-0.95, 4.78, 20.48], [-3.58, 4.46, 20.49], [-4.98, 7.24, 19.03]], "largest_force_eV_per_A": 0.048}, "notes_on_the_results": {"warnings": ["The joined cell has rearranged, moving an atom of Sc in ScPt by 1.3 Å and an atom of Si in CoSi by 1.2 Å, and another search could end elsewhere.", "The crystals have begun to react or mix, and the values include that. These atoms have lost at least half of their shortest bonds to their own crystal, and are bonded to the other: 2 Si of CoSi (from Co to Pt)."]}, "run_times": ["structure search with the learned potential PET-MAD and D3 (258 atoms): 1,486 s on 16 vCPUs (AMD EPYC).", "r²SCAN+rVV10 relaxation of a slab in our DFT code, 7 runs (98 to 258 atoms): 237 to 1,997 s each on 16 vCPUs (AMD EPYC, Intel Xeon).", "r²SCAN+rVV10 single point of a slab in our DFT code, 3 runs (258 atoms): 603 to 1,020 s each on 60 vCPUs (AMD EPYC, Intel Xeon).", "r²SCAN+rVV10 single point of a slab in our DFT code, 4 runs (98 to 160 atoms): 241 to 442 s each on 16 vCPUs (AMD EPYC, Intel Xeon)."]}